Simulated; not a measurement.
{"formula": "CePa2Pu3N6", "space_group": "C2/m", "property": "magnetic ground state among collinear orders", "method": {"name": "r²SCAN", "program": "dft", "known_error": "On compounds of Ce, Yb and the actinides in our tests, it told rightly whether a magnet has a net moment or is an antiferromagnet in 29 of 41, and gave moments to 30 of 43 that have no magnetic order."}, "notes": ["The moments are spins alone, and a site's is that within a sphere whose radius is about 0.4 of its atom's shortest bond.", "A label such as Pu1 counts that element's sites, in the structure's order.", "The values with spin–orbit coupling rest on a further run, with no atom moved and the spins started along c. All the others leave it out. A small change in an actinide's spin doesn't show that the coupling matters little.", "Few compounds of Pa have been made, so a missing competing phase is likelier than usual.", "r²SCAN leaves the 4f electron of trivalent Ce at the Fermi level, which can make an insulator a metal. A partly filled 4f shell has several states in r²SCAN, and a calculation can end in one that is up to 0.1 eV per atom above the lowest.", "A partly filled 5f shell has several states in r²SCAN, and a calculation can end in one that is up to 0.1 eV per atom above the lowest, with another gap and another ranking of the magnetic orders. In our tests, r²SCAN's volumes for metals with moments on plutonium ran from 6% too small to 10% too large.", "The moments on plutonium are the spins alone, without the orbital moment, which opposes the spin and is usually as large or larger. The real moments on plutonium, and their order, may be quite different, and in many such metals they vanish. With five 5f electrons plutonium's real moment is about 1 μB at most, and with six it is zero, so a larger spin here doesn't mean a larger real moment.", "DFT can miss strong correlation in the 5f bands of protactinium and plutonium, so the real states at the Fermi level may be quite different.", "r²SCAN can give a metal moments that are too large, or that the real one lacks, and can choose the wrong order.", "The moment on Ce is the spin alone, without the orbital moment, which opposes the spin and is usually larger."], "caution": "Some of these results are doubtful; see the notes after them.", "values": {"magnetic_order": "ferromagnetic", "kind_of_order_is_decided_in_this_method": true, "net_moment_μB_per_formula_unit": 15.42, "magnetisation_T": 0.96, "site_moments_μB": {"Ce": -0.42, "Pa": 0.11, "Pu1": 4.42, "Pu2": 4.44, "N1": -0.09, "N2": -0.09}, "spin_polarisation_at_fermi_level_percent": -28, "with_spin_orbit": {"sizes_of_spin_moments_μB": {"Ce": 0.34, "Pu": 4.22}, "net_spin_moment_μB_per_formula_unit": 14.9}, "without_it_on_the_same_k_points": {"sizes_of_spin_moments_μB": {"Ce": 0.41, "Pu": 4.43}, "net_spin_moment_μB_per_formula_unit": 15.44}, "list_of_orders": [{"order": "parallel spins", "energy_meV_per_magnetic_atom": 0}, {"order": "spins opposed in none of the Pu2–Pu2 pairs at 3.46 Å, none of the Pu1–Pu2 pairs at 3.55 Å, all at 6.13 Å and half of the Ce–Pu2 pairs at 3.52 Å (0.6 μB on Ce)", "energy_meV_per_magnetic_atom": 11.5}, {"order": "spins opposed in half of the Pu2–Pu2 pairs at 3.46 Å, half of the Pu1–Pu2 pairs at 3.55 Å, 1/4 at 6.13 Å and 1/4 of the Ce–Pu2 pairs at 3.52 Å", "energy_meV_per_magnetic_atom": 56}, {"order": "spins opposed in all of the Pu2–Pu2 pairs at 3.46 Å, half of the Pu1–Pu2 pairs at 3.55 Å, half at 6.13 Å and half of the Ce–Pu2 pairs at 3.52 Å", "energy_meV_per_magnetic_atom": 72}]}, "structure": {"cell": {"a": 6.098, "b": 10.557, "c": 6.132, "beta": 109.34}, "sites": [["Ce", "2a", 0, 0, 0], ["Pa", "4g", 0, 0.3329, 0], ["Pu", "2d", 0, 0.5, 0.5], ["Pu", "4h", 0, 0.1641, 0.5], ["N", "4i", 0.2733, 0, 0.7723], ["N", "8j", 0.248, 0.3259, 0.7677]], "relaxed_in": "r²SCAN", "starting_structure": "a calculated one from the Alexandria database"}, "ground_state": {"method": "r²SCAN", "program": "dft", "energy_above_hull_meV_per_atom": 0}, "notes_on_the_results": {"notes": ["By their coarse meshes of k-points, the list's energies can be several meV off.", "The polarisation is averaged over about 0.1 eV, and is negative since it favours the minority spin.", "The opposed moments on Ce are too small to count in the order's name, and over 0.5 μB they would make it ferrimagnetic.", "This is the lowest state found from 20 collinear starts. The list's distances and energies, per Pu, are from rougher runs with fewer k-points, on the structure relaxed from parallel spins. With the two compared states relaxed and with the full k-points, the best other state lies 8.7 meV per Pu higher. The list leaves out further states, from +62 up.", "Spin–orbit coupling takes the ground state's density of states at the Fermi level from 0.34 to 0.46 per eV per atom."]}}